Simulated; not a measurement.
{"formula": "Rb3TiOF5", "space_group": "I4mm", "property": "refractive index and optical absorption", "method": {"name": "r²SCAN by independent particles, moved to HSE06's gap, without excitons, local fields, phonons or spin–orbit coupling", "program": "dft", "known_error": "In our tests on 54 crystals with direct gaps over 1.2 eV, it missed the refractive index measured below the gap by 3% on average, while Abbe numbers were about a quarter too high, and absorption near the edge was often only half the measured."}, "notes": ["The onsets share the error of HSE06's gap. In our tests on 35 oxides of early transition metals to which it gave over 4 eV, HSE06's gap was always wider than the measured one, mostly an edge of absorption, by 1.0 eV on average.", "The remaining notes are on the crystal's structure and ground state.", "In a wide-gap oxide of Ti, V, Nb, Ta, Mo or W, the gap in r²SCAN is typically 0 to 15% below the measured edge of absorption, by our tests."], "caution": "Some of these results are doubtful; see the notes after them.", "values": {"refractive_index_at_long_wavelengths": 1.51, "electronic_permittivity": 2.28, "refractive_index_at_589_nm": 1.52, "refractive_index_at_589_nm_by_polarisation": {"across c": 1.49, "along c": 1.6}, "birefringence_at_long_wavelengths": 0.104, "birefringence_at_589_nm": 0.113, "abbe_number": 59, "onset_of_direct_absorption_at_1_per_μm_eV": 6.31, "onset_above_band_gap_eV": 0.08, "onset_of_direct_absorption_at_10_per_μm_eV": 7.05, "direct_absorption_at_589_nm_per_μm": 0, "efficiency_of_an_ideal_solar_cell_0.5_μm_thick_by_direct_absorption_percent": 0.0}, "structure": {"cell": {"a": 6.41, "c": 9.167}, "sites": [["Rb", "2a", 0, 0, 0], ["Rb", "4b", 0, 0.5, 0.2382], ["Ti", "2a", 0, 0, 0.4863], ["O", "2a", 0, 0, 0.3007], ["F", "2a", 0, 0, 0.7152], ["F", "8c", 0.2114, 0.2114, 0.5128]], "relaxed_in": "r²SCAN", "starting_structure": "a calculated one from the Open Quantum Materials Database"}, "ground_state": {"method": "r²SCAN", "program": "dft", "energy_above_hull_meV_per_atom": 0, "magnetic_order": "none"}, "notes_on_the_results": {"notes": ["Every transition is moved up by 1.52 eV, which makes the least direct gap 6.23 eV, as in HSE06. That is also its band gap.", "The transition across r²SCAN's least direct gap, at Γ, is weak: its Kane energy 2|p|²/m is 0.02 eV, as a mean over polarisations (0.03 across c and 0.00 along c). That is summed over the 2 transitions within about 0.03 eV of the lowest. The first transition at that point whose mean Kane energy is 1 eV or more lies 0.86 eV higher.", "Some polarisation reaches 1 per μm at 6.28 eV, but from 6.44 to 7.00 eV none does, and only at 7.06 eV do they all. By axis, it is first reached at 6.28 eV across c and 7.01 eV along c. In between, the strongest absorption falls back to 0.00 per μm, at 6.83 eV.", "Up to 13 eV, the mean ε₂, smoothed by 0.1 eV, has 5 peaks, of which the lowest in energy and the most prominent are 4.0 at 7.2 eV, 1.7 at 8.3 eV, 2.1 at 10.5 eV and 2.6 at 11.2 eV.", "A weaker band lies below the main absorption, and the onset at 1 per μm may be either's."]}, "run_times": {"this_property": ["HSE06 single point with band energies (10 atoms, 3×3×3 k-mesh, bands at 5 k-points): 8 s on 16 vCPUs (AMD EPYC).", "r²SCAN single point with independent-particle optics (10 atoms, 5×5×5 k-mesh, 83 bands, k·p interpolation between the k-points): 26 s on 4 vCPUs (AMD EPYC).", "r²SCAN single point with independent-particle optics (10 atoms, 5×5×5 k-mesh, 1 k-point for the optics, 28 empty bands): 13 s on 4 vCPUs (AMD EPYC).", "Together these used 4.7 vCPU-minutes."]}}